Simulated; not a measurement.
{"formula": "La3Cu3Bi4", "space_group": "I-43d", "property": "vacancy", "of": {"defect": "La vacancy", "charge": 0}, "method": {"name": "r²SCAN+rVV10 supercell, relaxed in a fixed cell", "program": "dft", "known_error": "In 25 pure metals the vacancy's energy was 0.3 eV from the measured one on average and up to 1.1 eV off, and five vacancies other than O's in compounds with a gap were 0.2 to 1.1 eV too low; no alloy or metallic compound was checked, and of magnetic compounds only two oxides, whose O vacancies were 0.3 and 0.9 eV too high."}, "notes": ["It is in a supercell of 60 atoms that repeats every 10.0 Å.", "In the compound the chemical potential of La is at most its element's, and wherever it is lower, the vacancy costs less by as much.", "This functional tends to spread holes that may really be localised, with a distortion and a deep level, and no starting structure was made to localise a single one.", "Only the neutral defect was calculated, though in a crystal with a gap a charged one may cost less.", "The values leave out spin–orbit coupling.", "The remaining notes are on the crystal's structure and ground state.", "The ground state's band edges weren't searched for again with spin–orbit coupling, so its gap with that may be too wide. The ground state's two gaps alone don't show whether spin–orbit coupling has inverted the bands.", "With spin–orbit coupling a gap in r²SCAN+rVV10 is usually too narrow, unless the bands are inverted, so it needn't be nearer the real one than the gap without."], "caution": "The crystal's structure or ground state is in some doubt; see the notes after the results.", "structure": {"cell": {"a": 10.024}, "sites": [["La", "12a", 0.375, 0, 0.25], ["Cu", "12b", 0.875, 0, 0.25], ["Bi", "16c", 0.0805, 0.0805, 0.0805]], "relaxed_in": "r²SCAN+rVV10", "starting_structure": "a calculated one from the Materials Project"}, "values": {"formation_energy_with_its_atom_put_in_its_element_eV": 4.81, "the_same_with_no_atom_moved_eV": 5.01, "element_as": "double hcp La (space group P6_3/mmc)", "change_of_net_moment_muB": null}, "ground_state": {"method": "r²SCAN+rVV10", "program": "dft", "energy_above_hull_meV_per_atom": 8, "magnetic_order": "none"}, "notes_on_the_results": {"notes": ["Relaxing moves the nearest atoms: 4 Cu by 0.11 Å inwards; 8 Bi by between 0.10 Å inwards and 0.01 Å outwards.", "It has no moment in this cell, where both spins share an odd number of electrons equally, though a lone vacancy would have at least one unpaired. The crystal's gap in r²SCAN+rVV10 is 0.45 eV, and the vacancy leaves 3.0 holes in the valence band or near it. Electrons or holes crowd the band of so small a cell, and an estimate of that, 0.03 eV, has been taken off the energy.", "A learned potential (PET-OMat) gave DFT its first guess, and found no other low minimum by pushing the atoms around this vacancy.", "The remaining notes are on the crystal's structure and ground state.", "In r²SCAN+rVV10, a gap as narrow as this crystal's is often half the real one, or less."]}, "run_times": {"this_property": ["The learned potential PET-OMat, relaxations of a supercell with a vacancy (59 atoms, 1 defect position): 30 s on 16 vCPUs (AMD EPYC).", "r²SCAN+rVV10 relaxation in a fixed cell, 2 runs (9 k-points, 4 steps): 36 s (60 atoms) and 54 s (59 atoms) on 16 vCPUs (AMD EPYC).", "r²SCAN+rVV10 single point, 4 runs (59 atoms): from 26 s (9 k-points) to 57 s (9 k-points, spin-polarised) on 16 vCPUs (AMD EPYC), summing to 3.2 min.", "r²SCAN+rVV10 single point (20 atoms, 96 k-points): 46 s on 4 vCPUs (AMD EPYC).", "Together these used 87 vCPU-minutes.", "Its runs, timed or not, include those on the perfect crystal, but not any shared ones behind its element's energy."]}}